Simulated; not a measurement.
{"formula": "Zr5Ge4", "space_group": "P4_12_12", "property": "surface energy and work function", "of": {"face": "(1 1 0)", "termination": "Zr5Ge4, with 2 Ge at 0.41 Å beneath it as cut"}, "method": {"name": "r²SCAN on a slab", "program": "dft", "known_error": "In our r²SCAN tests, work functions were 0.2 eV too low on average and up to 0.7 (37 faces of 16 crystals), and five elements' mean surface energies within 21% of measurement; compounds' are untested."}, "notes": ["The surface stress is rough: in our test on one face of a metal, it went from 0.8 to 1.9 N/m with the mesh and the thickness.", "The cut breaks 23.6 Zr–Ge (2.72 to 3.12 Å), 11.8 Zr–Zr (3.17 to 3.66 Å) and 3.0 Ge–Ge (2.71 Å) bonds per nm², for the two new faces together.", "The slab is bare and stoichiometric. A learned potential (PET-OMat) chose its cut and starting positions, from which r²SCAN relaxed it. A reconstruction may have been missed, and no other thickness was tried."], "caution": "The crystal's structure or ground state is in some doubt; see the notes after the results.", "values": {"surface_energy_J_per_m2": 1.65, "work_function_eV": 4.23, "tensile_surface_stress_averaged_over_directions_N_per_m": 1.3, "outer_atoms_move_out_from_slab_middle_A": {"Zr": {"least": -0.37, "greatest": -0.05}, "Ge": 0.1}}, "structure": {"cell": {"a": 7.259, "c": 13.199}, "sites": [["Zr", "4a", 0.1714, 0.1714, 0], ["Zr", "8b", 0.0009, 0.3448, 0.2191], ["Zr", "8b", 0.0017, 0.8462, 0.1231], ["Ge", "8b", 0.0394, 0.3022, 0.8162], ["Ge", "8b", 0.1408, 0.799, 0.9218]], "relaxed_in": "r²SCAN", "starting_structure": "a calculated one from the Materials Project", "slab": {"atoms": 72, "thickness_A": 10.3, "surface_cell": {"a": 10.27, "b": 13.2, "gamma": 90.0}}}, "ground_state": {"method": "r²SCAN", "program": "dft", "energy_above_hull_meV_per_atom": 0, "magnetic_order": "none"}, "notes_on_the_results": {"notes": ["Another cut of this face gives 1.73 J/m².", "The remaining notes are on the crystal's structure and ground state.", "Learned potentials relaxed some other structures of this formula and put them higher, and DFT didn't calculate them, so one may still be lower."]}, "run_times": {"this_property": ["The learned potential PET-OMat, first guess at the structure, which DFT may not use (36 atoms): 12 s on 4 vCPUs (Intel Xeon).", "The learned potential PET-OMat, screening and relaxations of candidate slabs, 4 runs: from 55 s (at most 112 atoms, 1 face) to 3.0 min (at most 112 atoms, 9 faces) on 16 vCPUs (AMD EPYC), summing to 7.9 min.", "r²SCAN relaxation in a fixed cell, 5 runs (cell with vacuum): from 75 s (72 atoms, 12 k-points, 5 steps) to 4.5 min (72 atoms, 15 k-points, 5 steps) on 16 vCPUs (AMD EPYC), summing to 13 min.", "r²SCAN single point, 9 runs: from 79 s (36 atoms, 320 k-points) to 4.4 min (72 atoms, 32 k-points, cell with vacuum) on 16 vCPUs (AMD EPYC), summing to 27 min.", "Together these used 13 vCPU-hours.", "These runs were for 5 cuts of its faces together."]}}